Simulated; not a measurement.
{"formula": "Sr2Mn12P7", "space_group": "P-6", "property": "electric field gradients and quadrupole couplings", "method": {"name": "r²SCAN", "program": "dft", "known_error": "In our tests on 74 crystals, none a known magnet or with a U, 83 quadrupole couplings lay typically 10% from the measured ones, but small ones can be far off, and in four salts with nearly degenerate d orbitals Fe's Mössbauer splittings were mostly 1.6 to 3 times too large."}, "notes": ["The gradients are for atoms at rest. Vzz is the tensor's principal value of largest size. A coupling is the size of eQVzz/h, for the isotope's tabulated quadrupole moment Q (Stone, IAEA, INDC(NDS)-0833, 2021). A site's number counts its element's sites in the structure's order.", "The gradients are those of the magnetic state, whose order, uneven filling of the orbitals or slight distortion can give a site a gradient or an asymmetry that the structure's symmetry forbids. Where it makes a site's atoms differ, the largest is given. An NQR line leaves out the hyperfine field of that order, which would split it.", "The remaining notes are on the crystal's structure and ground state.", "r²SCAN can give a metal moments that are too large, or that the real one lacks, and can choose the wrong order.", "r²SCAN's large moments on Mn made several metals' volumes over 5% too large in our tests."], "values": {"sites": {"Sr1": {"Vzz_1e21_V_per_m2": 0.51, "asymmetry": 0.0, "isotope": "87Sr", "quadrupole_coupling_size_MHz": 3.76, "highest_NQR_line_MHz": 0.626}, "Sr2": {"Vzz_1e21_V_per_m2": 0.37, "asymmetry": 0.0, "isotope": "87Sr", "quadrupole_coupling_size_MHz": 2.75, "highest_NQR_line_MHz": 0.459}, "Mn1": {"Vzz_1e21_V_per_m2": -4.68, "asymmetry": 0.07, "Vzz_axis": "at right angles to c (towards a neighbouring Mn)", "isotope": "55Mn", "quadrupole_coupling_size_MHz": 37.3, "highest_NQR_line_MHz": 11.2}, "Mn2": {"Vzz_1e21_V_per_m2": -3.65, "asymmetry": 0.74, "Vzz_axis": "at right angles to c (towards a neighbouring Mn)", "isotope": "55Mn", "quadrupole_coupling_size_MHz": 29.1, "highest_NQR_line_MHz": 8.04}, "Mn3": {"Vzz_1e21_V_per_m2": -2.17, "asymmetry": 0.17, "Vzz_axis": "at right angles to c (towards a neighbouring P)", "isotope": "55Mn", "quadrupole_coupling_size_MHz": 17.3, "highest_NQR_line_MHz": 5.16}, "Mn4": {"Vzz_1e21_V_per_m2": -3.49, "asymmetry": 0.55, "Vzz_axis": "at right angles to c", "isotope": "55Mn", "quadrupole_coupling_size_MHz": 27.8, "highest_NQR_line_MHz": 7.93}, "P1": {"Vzz_1e21_V_per_m2": 3.92, "asymmetry": 0.0}, "P2": {"Vzz_1e21_V_per_m2": -0.87, "asymmetry": 0.06}, "P3": {"Vzz_1e21_V_per_m2": -0.54, "asymmetry": 0.7}}}, "structure": {"cell": {"a": 9.706, "c": 3.903}, "sites": [["Sr", "1a", 0, 0, 0], ["Sr", "1d", "1/3", "2/3", 0.5], ["Mn", "3j", 0.0887, 0.3812, 0], ["Mn", "3j", 0.3899, 0.214, 0], ["Mn", "3k", 0.0503, 0.7638, 0.5], ["Mn", "3k", 0.5443, 0.1088, 0.5], ["P", "1e", "2/3", "1/3", 0], ["P", "3j", 0.0779, 0.6312, 0], ["P", "3k", 0.2603, 0.0445, 0.5]], "relaxed_in": "r²SCAN", "starting_structure": "a guess, made by putting other elements into a known structure and scaling its cell"}, "ground_state": {"method": "r²SCAN", "program": "dft", "energy_above_hull_meV_per_atom": 70, "magnetic_order": "ferrimagnetic"}, "notes_on_the_results": {"notes": ["By Löwdin's projections, Mn1's d orbitals hold 5.77 electrons, and dxy + dx²−y² − (dxz + dyz)/2 − dz² is −0.23, with z along the axis of Vzz; Mn2's d orbitals hold 5.84 electrons, and dxy + dx²−y² − (dxz + dyz)/2 − dz² is −0.18, with z along the axis of Vzz; Mn4's d orbitals hold 5.62 electrons, and dxy + dx²−y² − (dxz + dyz)/2 − dz² is −0.12, with z along the axis of Vzz. These counts move charge from anions to cations, so they compare only between sites with like neighbours, and to about 0.03 electron. A positive imbalance makes Vzz more positive, but uneven p orbitals, which aren't counted, often outweigh it.", "At Sr1, Sr2, P1, P2 and P3, a coarser mesh of k-points may change the gradient by up to a quarter, or by 0.04 × 10²¹ V/m² where it is small."]}, "run_times": {"this_property": ["r²SCAN single point with electric field gradients, 2 runs (21 atoms, spin-polarised): 2.8 min (325 k-points) and 6.2 min (784 k-points) on 16 vCPUs (Intel Xeon).", "r²SCAN single point (21 atoms, 504 k-points, spin-polarised): 3.8 min on 16 vCPUs (Intel Xeon).", "Together these used 3.4 vCPU-hours."]}}